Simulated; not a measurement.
{"formula": "CaGe(BO3)2", "space_group": "R-3", "property": "Seebeck coefficient against doping and temperature", "of": {"carriers": "holes"}, "method": {"name": "Boltzmann equation at a constant relaxation time, on HSE06's bands with spin–orbit coupling, as our own script fitted them to its levels and r²SCAN's", "program": "The DFT code and BoltzTraP2 26.3.1", "known_error": "In our only tests with gaps over 1 eV in r²SCAN, on three oxides and TiCoSb, whose gaps reach 2.2 eV, it fell short of all 14 measured coefficients, typically by a third."}, "notes": ["BoltzTraP2 interpolated the bands from 218 k-points that symmetry leaves distinct, and misses further points near the edges by about 1 meV.", "Each mass is that of one parabolic band with as many holes and the same conductivity or Seebeck coefficient.", "The values without an axis are for grains of all orientations side by side.", "While one sign of carrier conducts, the coefficient depends on how the relaxation time changes with energy, and not on its length. The second set of values has scattering in proportion to the density of states, which in doped crystals missed measurements by more, nearly always falling short, and sometimes had the wrong sign.", "Doping only moves the Fermi level in the static crystal's bands, which is crude at 10²¹ per cm³. Phonon drag and polarons are left out, and whether the crystal can be so doped or so heated isn't calculated.", "The remaining notes are on the crystal's structure and ground state.", "The gap in r²SCAN is typically 20 to 30% too narrow, by our tests."], "caution": "Some of these results are doubtful; see the notes after them.", "values": {"net_doping_per_cm3": [1e+18, 1e+19, 1e+20, 1e+21], "seebeck_coefficient_microvolt_per_K": {"300 K": [794, 596, 398, 205], "600 K": [867, 669, 471, 274], "900 K": [904, 705, 507, 309]}, "seebeck_coefficient_with_scattering_by_density_of_states_microvolt_per_K": {"300 K": [749, 551, 354, 165], "600 K": [840, 641, 443, 249], "900 K": [892, 694, 496, 299]}, "seebeck_coefficient_by_axis_microvolt_per_K": {"a": {"300 K": [795, 596, 398, 206], "600 K": [868, 670, 471, 274], "900 K": [902, 704, 505, 307]}, "c": {"300 K": [794, 596, 398, 201], "600 K": [863, 664, 466, 269], "900 K": [913, 714, 516, 320]}}, "conductivity_over_relaxation_time_1e18_per_ohm_m_s": {"300 K": [0.0059, 0.059, 0.58, 5.4], "600 K": [0.0041, 0.041, 0.41, 3.9], "900 K": [0.0033, 0.033, 0.33, 3.2]}, "conductivity_over_relaxation_time_by_axis_1e18_per_ohm_m_s": {"a": {"300 K": [0.0076, 0.076, 0.76, 7.0], "600 K": [0.0053, 0.053, 0.53, 5.1], "900 K": [0.0042, 0.042, 0.42, 4.1]}, "c": {"300 K": [0.0024, 0.024, 0.24, 2.3], "600 K": [0.0016, 0.016, 0.16, 1.5], "900 K": [0.0013, 0.013, 0.13, 1.3]}}, "fermi_level_below_the_valence_band_top_eV": {"300 K": [-0.19, -0.13, -0.07, 0.0], "600 K": [-0.42, -0.3, -0.19, -0.06], "900 K": [-0.68, -0.5, -0.32, -0.14]}, "conductivity_mass_in_electron_masses": {"300 K": [4.8, 4.8, 4.8, 5.2], "600 K": [6.9, 6.9, 6.9, 7.2], "900 K": [8.6, 8.6, 8.7, 8.9]}, "seebeck_mass_in_electron_masses": {"300 K": [10, 10, 10, 10], "600 K": [9.0, 9.0, 9.0, 8.9], "900 K": [8.0, 8.0, 8.0, 7.9]}, "highest_power_factor_over_relaxation_time_1e10_W_per_m_K2_s": {"300 K": 23, "600 K": 29, "900 K": 30}, "doping_at_that_power_factor_per_cm3": {"300 K": 1e+21, "600 K": 1e+21, "900 K": 1e+21}, "seebeck_coefficient_at_that_power_factor_microvolt_per_K": {"300 K": 205, "600 K": 274, "900 K": 309}, "gap_of_these_bands_eV": 6.7}, "structure": {"cell": {"a": 4.708, "c": 15.637}, "sites": [["Ca", "3a", 0, 0, 0], ["Ge", "3b", 0, 0, 0.5], ["B", "6c", 0, 0, 0.2335], ["O", "18f", 0.0207, 0.4013, 0.9042]], "relaxed_in": "r²SCAN", "starting_structure": "a calculated one, made by putting other elements into a structure from the Materials Project or the Crystallography Open Database and relaxing it with the learned potential PET-OMat"}, "ground_state": {"method": "r²SCAN", "program": "dft", "energy_above_hull_meV_per_atom": 6, "magnetic_order": "none"}, "notes_on_the_results": {"notes": ["The bands are r²SCAN's, corrected by a fit to HSE06's own levels at 56 k-points. Near the edges the fit misses a point that is left out of it by about 4 meV, on average.", "The bands have a gap of 6.70 eV, against a gap of 5.50 eV in r²SCAN with spin–orbit coupling.", "Within 0.3 eV of their top, the valence bands have maxima at the zone-boundary point k = (0.5, 0, 0.5) (3 valleys), at a point near k = (0.35, 0.31, 0.04) (2 valleys, 0.12 eV lower), at Γ (one valley, 0.14 eV lower) and at Γ (one valley, 0.15 eV lower). Here k is in the reciprocal axes of the conventional cell. Valleys with a barrier of under 15 meV between them count as one.", "The highest power factor is sought among the dopings of 10¹⁷ to 10²¹ per cm³ that give the coefficient the carriers' own sign, and leave the Fermi level within 0.5 eV of the gap. At 300, 600 and 900 K it is still rising at one of those limits."]}, "run_times": {"this_property": ["r²SCAN+SOC single point with band energies, 4 runs (10 atoms, 100 k-points): from 6 s (bands at 14 k-points) to 16 s (bands at 108 k-points) on 16 vCPUs (AMD EPYC), summing to 45 s.", "Gaussian-process model of a hybrid's correction to the bands, 3 runs: 1 to 2 s each on 4 vCPUs (Intel Xeon), summing to 5 s.", "HSE06+SOC single point with band energies, 2 runs (10 atoms, 4×4×4 k-mesh, light settings): 53 s (bands at 23 k-points) and 56 s (bands at 19 k-points) on 16 vCPUs (AMD EPYC).", "BoltzTraP2, band interpolation and Boltzmann transport (10 atoms, 7 bands, 218 irreducible k-points): 9 s on 4 vCPUs (Intel Xeon).", "BoltzTraP2, band interpolation and search for valleys (10 atoms, 7 bands, 218 irreducible k-points): 4 s on 4 vCPUs (Intel Xeon).", "Together these used 42 vCPU-minutes."]}}